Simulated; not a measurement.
{"formula": "FeGeSbO6", "space_group": "P-31c", "property": "Mössbauer parameters", "of": {"nucleus": "121Sb"}, "method": {"name": "r²SCAN", "program": "dft", "known_error": "In our tests its isomer shifts missed 16 measured ones by 0.5 mm/s on average, and its quadrupole couplings missed 83 measured ones of various elements, three of them Sb's, by 10% in the median."}, "notes": ["The parameters are for atoms at rest. Velocities are for the γ ray of 37.13 keV. They are calculated without the U, on the structure and in the magnetic order that r²SCAN+U gave. The coupling is eQVzz, for the ground level's tabulated quadrupole moment Q of −543 mb (Stone, IAEA, INDC(NDS)-0833, 2021).", "The hyperfine field rests on the calculated magnetic order, leaves out its orbital and dipolar parts, and isn't given as a value. At Sb in Pd₂MnSb it was 15% too large (Phys. Rev. C 13, OSTI 7362589).", "The isomer shift is against InSb, from the density at the nucleus by a straight line that is fitted to the measured shifts of 16 sites. In our tests that line put InSb itself at +0.47 mm/s, and not at zero. How well it ranks similar crystals hasn't been tested.", "Spin–orbit coupling is left out, which can move the gradients at and beside Sb. In our tests it moved some heavy elements' by next to nothing, and Bi's in Bi₂Se₃ by over half.", "The gradients are those of the magnetic state, whose order, uneven filling of the orbitals or slight distortion can give a site a gradient or an asymmetry that the structure's symmetry forbids.", "The remaining notes are on the crystal's structure and ground state.", "In our tests on oxides, the gap in r²SCAN with a U missed measured ones by 0.5 eV on average, and was about as often too wide as too narrow.", "r²SCAN+U can choose the wrong magnetic order, or give one to a crystal that really has none."], "caution": "The crystal's structure or ground state is in some doubt; see the notes after the results.", "values": {"sites": {"Sb": {"isomer_shift_mm_per_s": 8.01, "quadrupole_coupling_mm_per_s": -2.52, "Vzz_1e21_V_per_m2": 5.74, "asymmetry": 0, "Vzz_axis": "along c", "contact_hyperfine_field_T": null}}}, "structure": {"cell": {"a": 4.989, "c": 8.764}, "sites": [["Fe", "2b", 0, 0, 0], ["Ge", "2c", "1/3", "2/3", 0.25], ["Sb", "2d", "2/3", "1/3", 0.25], ["O", "12i", 0.013, 0.3519, 0.1309]], "relaxed_in": "r²SCAN+U (U = 2.5 eV on Fe)", "starting_structure": "a calculated one from the Alexandria database"}, "ground_state": {"method": "r²SCAN+U", "program": "dft", "energy_above_hull_meV_per_atom": 72, "magnetic_order": "antiferromagnetic"}, "notes_on_the_results": {"notes": ["At Sb the calculation gives a contact hyperfine field of zero.", "By Löwdin's projections, Sb's valence shell holds 0.98 s and 1.75 p electrons, of which the p orbital along the axis of Vzz holds 0.58 electrons, and the two across it 0.59 each on average. These counts move charge from anions to cations, so they compare only between sites with like neighbours, and to about 0.03 electron. In our tests an imbalance of under 0.2 electron followed the gradient poorly. In a few test crystals an s electron was worth about −19 mm/s of shift, and a p electron +1.", "The remaining notes are on the crystal's structure and ground state.", "Another structure of this formula, one built by analogy with a form of CrGeSbO₆, in space group P4_2nm, lies 63 meV per atom below the crystal."]}, "run_times": {"this_property": ["r²SCAN single point (18 atoms, 75 k-points, spin-polarised): 11 s on 4 vCPUs (Intel Xeon 6975P-C).", "r²SCAN single point (18 atoms, 320 k-points, spin-polarised): 14 s on 16 vCPUs (AMD EPYC).", "r²SCAN single point with electric field gradients (18 atoms, 320 k-points, spin-polarised): 20 s on 16 vCPUs (AMD EPYC).", "r²SCAN single point (18 atoms, 320 k-points, spin-polarised): 24 s on 16 vCPUs (AMD EPYC).", "Together these used 16 vCPU-minutes."]}}